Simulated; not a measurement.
{"material": "amorphous Pb₄₀Te₆₀ oxide", "family": "optical oxide films and glasses", "design": {"base": "Te", "second": "Pb", "second_percent": 40, "third": null, "third_percent": 0, "fourth": null, "fourth_percent": 0}, "nominal_atomic_percent": {"O": 61.54, "Pb": 15.38, "Te": 23.08}, "method": "One cell of this glass, which learned potentials quenched from the melt and DFT then relaxed. One cell's values scatter about the glass's. Springs kept the hot anions from pairing. So fast a quench leaves more disorder than a real glass has, and the composition may really crystallise or unmix. VASP then calculated the cells in r²SCAN+rVV10 at one k-point, without spin. A learned potential proposes how the ions follow a strain or a field, and directions in which it slides are pinned. That can leave one cell's modulus a fifth too high. The moduli are Voigt's averages, an upper bound. Neighbours are counted within 1.32 times the cation's usual distance to its three nearest anions, and their means are over the cations. The mean bond length averages each kind of bond's median. The formation energy is from the elements' crystals and molecules, with no correction. The electrons' responses are plain r²SCAN's. The spectrum is of independent electrons on a finer mesh, with the empty bands raised by HSE06's shift. Tauc's line is fitted where α is 30,000 to 200,000 per cm, and no gap is given where it ends well below the cells' lowest transitions. The index is at 633 nm, from ε∞ in a finite field, with that spectrum's dispersion.", "check_against_measurements": {"summary": "Against measurements on dense films and bulk glasses of oxides and oxynitrides, this method's mean error, and its root-mean-square error in a change, were: density 1% low and 5% (45 cases); Young's modulus 18% low and 21% (29 cases); index 1% high and 3% (34 cases); dielectric constant κ 3% low and 37% (76 cases); Tauc gap 13% low and 23% (31 cases, and 1 with no value). Over amorphous materials of all sorts, they were 1% high and 2% for 50 bond lengths, and 1% high and 13% for 53 coordination numbers. No formation energy or thermal conductivity was compared.", "properties": {"density": {"bar": "met", "least_change_taken_as_resolved": "12%"}, "Young's modulus": {"bar": "missed, with an error in a change of 21% (23% among films), against a bar of 11% and 64% for predicting no change", "least_change_taken_as_resolved": "26%"}, "refractive index": {"bar": "missed, with an error in a change of 4.1% among films, against a bar of 3.5% and 19% for predicting no change", "least_change_taken_as_resolved": "7%"}, "dielectric constant κ": {"bar": "missed, with an error in a change of 37% (45% among films), against a bar of 15% and 90% for predicting no change", "least_change_taken_as_resolved": "57%"}, "Tauc gap": {"bar": "missed, with an error in a change of 23%, against a bar of 9% and 39% for predicting no change", "least_change_taken_as_resolved": "26%"}, "mean bond length": {"bar": "missed, with an error in a change of 2.7% among films, against a bar of 2% and 22% for predicting no change", "least_change_taken_as_resolved": "4%"}, "mean coordination number": {"bar": "missed, with an error in a change of 13% (15% among films), against a bar of 10% and 69% for predicting no change", "least_change_taken_as_resolved": "17%"}}}, "atoms_in_the_cell": {"O": 61, "Pb": 15, "Te": 23}, "density_g_per_cm3": 6.67, "youngs_modulus_gpa": 33.969, "mean_coordination": 4.342, "mean_bond_length_angstrom": 2.234, "formation_energy_ev_per_atom": -1.197, "static_dielectric_constant": 19.727, "refractive_index": 2.311, "tauc_gap_ev": 3.514, "bulk_modulus_gpa": 26.788, "shear_modulus_gpa": 13.18, "electronic_dielectric_constant": 5.019, "hse06_gap_between_levels_at_gamma_ev": 3.548, "failures": [], "structure_from_the_learned_potential": {"cubic_cell_side_angstrom": 11.999, "positions_angstrom": {"O": [[9.874, 4.818, 11.38], [6.993, 6.446, 9.796], [6.732, 0.572, 1.729], [6.485, 10.36, 9.902], [7.086, 4.492, 0.202], [1.991, 9.42, 7.442], [9.206, 4.487, 3.649], [0.643, 10.231, 10.411], [4.895, 0.347, 11.376], [7.643, 8.059, 7.628], [7.689, 1.469, 6.698], [6.455, 10.609, 7.079], [7.345, 11.877, 4.546], [11.484, 5.267, 2.201], [7.307, 2.359, 3.797], [0.608, 6.364, 7.908], [0.652, 5.787, 11.253], [2.643, 7.521, 0.153], [5.811, 10.165, 0.795], [8.274, 9.802, 0.044], [7.045, 7.238, 0.314], [8.581, 10.575, 2.561], [4.92, 2.338, 7.52], [4.715, 5.769, 1.36], [6.541, 3.807, 5.833], [10.722, 6.83, 4.353], [3.669, 9.439, 10.344], [2.338, 4.143, 8.361], [9.29, 8.08, 1.872], [7.249, 3.482, 8.799], [2.381, 2.603, 5.427], [4.156, 0.429, 3.516], [9.039, 8.938, 5.066], [3.009, 9.965, 2.658], [2.557, 0.121, 0.879], [9.855, 2.461, 1.073], [11.318, 0.767, 10.777], [11.498, 9.395, 6.169], [11.813, 0.596, 1.64], [1.078, 11.75, 6.104], [11.413, 2.791, 3.309], [11.725, 3.561, 7.673], [4.543, 3.393, 3.672], [9.155, 5.704, 8.239], [4.926, 7.482, 6.597], [3.615, 6.506, 9.73], [2.216, 2.45, 2.5], [9.94, 2.444, 9.201], [4.772, 3.328, 10.04], [3.341, 5.417, 5.755], [4.279, 11.602, 8.504], [2.33, 6.812, 2.641], [8.13, 6.371, 5.589], [4.015, 10.269, 5.249], [0.42, 3.139, 10.406], [10.639, 7.391, 10.501], [10.599, 1.15, 6.765], [10.077, 10.43, 9.571], [4.755, 7.139, 3.865], [10.58, 11.771, 4.454], [0.57, 10.041, 1.411]], "Pb": [[8.635, 2.842, 11.186], [2.815, 11.655, 10.538], [2.419, 4.278, 10.76], [9.098, 3.364, 7.21], [4.327, 1.791, 1.605], [11.777, 8.785, 8.624], [6.637, 8.816, 5.539], [8.77, 11.42, 6.537], [4.503, 4.77, 7.805], [10.551, 9.503, 3.298], [3.513, 0.653, 6.291], [0.496, 7.284, 1.207], [9.015, 5.715, 1.38], [8.44, 8.547, 10.112], [6.748, 4.786, 3.849]], "Te": [[11.758, 1.943, 9.124], [3.941, 7.41, 1.896], [8.17, 0.572, 2.953], [6.539, 11.473, 11.664], [1.073, 4.766, 7.075], [2.544, 7.923, 10.274], [7.614, 9.03, 1.636], [6.343, 1.932, 5.43], [5.921, 2.16, 9.132], [7.377, 6.177, 7.901], [2.689, 3.661, 3.89], [1.278, 9.802, 5.78], [5.986, 5.843, 11.532], [11.693, 2.482, 1.412], [3.552, 7.241, 5.364], [5.258, 10.01, 8.442], [11.011, 4.727, 3.938], [11.036, 10.915, 11.141], [9.72, 7.379, 5.899], [11.708, 1.005, 5.268], [1.456, 11.448, 2.237], [4.593, 10.608, 3.481], [11.085, 5.587, 10.127]]}}, "structure_relaxed_by_dft": {"cubic_cell_side_angstrom": 12.045, "positions_angstrom": {"O": [[10.094, 4.447, 11.337], [7.385, 6.275, 9.917], [6.673, 0.741, 1.711], [6.528, 10.536, 9.914], [7.287, 4.45, 0.242], [2.047, 9.009, 7.419], [9.46, 4.441, 4.362], [0.833, 9.909, 10.398], [4.914, 0.422, 11.374], [7.521, 7.977, 7.671], [7.512, 1.701, 6.636], [6.477, 10.606, 7.088], [7.162, 11.956, 4.488], [11.421, 5.277, 2.31], [7.26, 2.5, 3.823], [0.192, 6.171, 7.079], [0.533, 5.815, 11.241], [2.775, 7.515, 0.078], [5.868, 10.298, 0.804], [8.328, 9.851, 0.024], [7.006, 7.178, 0.321], [8.531, 10.745, 2.511], [4.895, 2.653, 7.435], [4.741, 5.625, 1.24], [6.553, 4.143, 5.759], [10.736, 6.965, 4.387], [3.774, 9.672, 10.499], [2.154, 4.864, 8.738], [9.357, 8.275, 2.0], [7.178, 3.603, 8.927], [2.127, 2.365, 5.18], [4.125, 0.373, 3.4], [9.08, 9.165, 5.097], [3.178, 9.92, 2.536], [2.588, 0.046, 0.825], [9.856, 2.229, 1.144], [11.531, 0.344, 10.709], [11.594, 9.456, 6.471], [11.902, 0.464, 1.744], [1.366, 11.621, 6.447], [11.424, 2.625, 3.437], [11.705, 3.794, 8.506], [4.433, 3.298, 3.714], [9.176, 5.709, 7.954], [4.783, 7.406, 6.531], [4.332, 6.993, 9.801], [2.14, 2.503, 2.344], [9.979, 2.047, 9.309], [4.579, 3.352, 10.026], [3.091, 5.378, 5.875], [4.31, 11.711, 8.449], [2.414, 6.721, 2.552], [8.057, 6.687, 5.36], [3.991, 10.31, 5.175], [0.613, 2.637, 10.736], [10.169, 7.152, 11.345], [11.253, 2.171, 6.206], [10.318, 10.04, 9.545], [4.735, 6.889, 3.851], [10.229, 0.124, 4.59], [0.707, 9.923, 1.373]], "Pb": [[8.625, 2.701, 11.281], [2.807, 11.775, 10.546], [2.23, 4.196, 11.007], [9.253, 3.3, 7.286], [4.364, 1.851, 1.577], [12.043, 8.411, 8.482], [6.538, 8.703, 5.59], [8.519, 11.661, 6.415], [4.352, 5.129, 8.002], [10.497, 9.894, 3.36], [3.472, 0.568, 6.153], [0.629, 7.397, 1.214], [9.199, 6.001, 1.169], [8.401, 8.633, 10.136], [7.241, 5.009, 3.816]], "Te": [[11.834, 1.775, 9.279], [4.074, 7.262, 1.871], [8.04, 0.766, 3.024], [6.538, 11.604, 11.705], [0.953, 4.51, 7.281], [2.885, 8.037, 10.282], [7.694, 9.187, 1.66], [6.142, 2.326, 5.45], [5.802, 2.308, 9.068], [7.358, 6.09, 8.014], [2.589, 3.593, 3.828], [1.312, 9.832, 5.899], [6.131, 5.713, 11.544], [11.685, 2.321, 1.476], [3.44, 7.119, 5.272], [5.285, 10.126, 8.485], [11.195, 5.011, 4.134], [11.258, 10.558, 11.093], [9.649, 7.554, 5.9], [11.811, 1.156, 4.782], [1.62, 11.312, 2.203], [4.689, 10.641, 3.453], [10.93, 5.752, 10.293]]}}, "run_times": ["melt and quench on the learned potential PET-MAD-S 1.6, 6 runs (99 to 101 atoms): 6,048 to 7,297 s each on 4 vCPUs (AMD EPYC).", "r²SCAN+rVV10 relaxation in VASP, 6 runs (99 to 101 atoms): 683 to 2,410 s each on 16 vCPUs (AMD EPYC, Intel Xeon).", "r²SCAN response to a field in VASP, 3 runs (99 to 101 atoms): 1,692 to 11,611 s each on 16 vCPUs (AMD EPYC, Intel Xeon).", "r²SCAN response to a field in VASP (again, by damped steps, as the Born charges had missed their sum rule), with no result, 2 runs: 4,659 to 8,029 s each on 16 vCPUs (AMD EPYC).", "r²SCAN+rVV10 force constants in VASP, 3 runs (99 to 101 atoms): 584 to 705 s each on 16 vCPUs (AMD EPYC, Intel Xeon).", "r²SCAN+rVV10 elastic constants in VASP, 6 runs (99 to 101 atoms): 985 to 1,909 s each on 16 vCPUs (AMD EPYC, Intel Xeon).", "HSE06 levels in VASP, 4 runs (99 to 101 atoms): 226 to 364 s each on 16 vCPUs (AMD EPYC).", "r²SCAN optical spectrum in VASP, 4 runs (99 to 101 atoms): 772 to 1,154 s each on 16 vCPUs (AMD EPYC, Intel Xeon).", "r²SCAN response to a field in VASP (again, by damped steps, as the Born charges had missed their sum rule) (99 atoms): 1,679 s on 16 vCPUs (Intel Xeon).", "r²SCAN response to a field in VASP, with no result: 13,695 s on 16 vCPUs (AMD EPYC)."]}